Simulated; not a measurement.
{"material": "amorphous SiO₂/largely crystalline HfO₂ with an oxide layer of 50% Ge and 50% Lu, at 10.9×10¹⁴ cations/cm²", "family": "thinner and thicker dipole layers between amorphous silica and largely crystalline hafnia", "design": {"dopant": "Ge", "codopant": "Lu", "share": 50, "cations": 12}, "added_cations_1e14_per_cm2": {"Ge": 5.44, "Lu": 5.44}, "method": "Learned potentials made this structure. NEP89 quenched the two films, and PET-MAD relaxed them, and then, with every mass set to 25 u, melted the middle of the stack at 5000 K, held it at 3200 K for 4.5 ps, cooled it to 1400 K in 9 ps and then to 100 K, and relaxed it. r²SCAN at 500 eV (PAW, Γ point, dipole correction) then relaxed it for up to 12 steps, towards 0.12 eV/Å. Atoms tagged 0 stayed where the potentials put them, and those tagged 2 moved as one body. The undoped stacks' and crystalline oxides' values were calculated beforehand in the DFT code, with the same PAW files. A threshold shift is the vacuum step of a blank, which is the same stack with a layer of HfO₂, less this stack's. The blank's layer has as many cations as this one. What HSE06 adds to the blank is taken from a blank with eight. No cell was tested for whether bonds still join the silica to the hafnia.", "check_against_measurements": "At this dose the method failed its check. With La, Al and Y, mean shifts from the blank were 0.37 V off, where predicting no shift gives 0.29, though the three came out in the measured order. From the stack with no layer, which wasn't the check's zero, they were 0.20 V off. The measured values were interpolated or scaled from other doses, and the other elements and quantities are unchecked at this one. No measured shift was compared for Ge. No measured shift was compared for Lu.", "limits": "There is no silicon channel, gate metal or fixed charge, and the layer was put at the interface by hand. The potentials have no explicit long-range electrostatics. PET-MAD's energies favour large dipoles more than r²SCAN's do, so it probably exaggerates differences between layers. The slab's free faces can set its gap. The melt's height is fixed by an assumed volume for each oxide, which the added thickness mostly repeats.", "note": "This is one small glass. Its step scatters from glass to glass by 0.6 to 1.2 V, depending on the layer, so only the mean of many is a prediction. A state's shares are as the DFT code divides it among the atoms, and another division would give other shares.", "zero_of_the_shifts": "The blank only adds HfO₂ to HfO₂, which should shift nothing, yet its vacuum step lies 0.41 ± 0.05 V from that of the stack with no layer, for an unknown cause. So the zero of these shifts is unsure by about that much, and those from the blank were mostly more negative than the measured ones. This layer's mean shift is negative from the blank and positive from the stack with no layer, so the calculation doesn't show which way it moves a threshold.", "threshold_shift_of_all_cells_V": {"mean": -0.181, "standard_error": 0.082, "cells": 127, "mean_from_the_stack_with_no_layer": 0.219}, "r2SCAN": {"vacuum_step_hafnia_less_silica_eV": -2.081, "slab_gap_eV": 3.405, "highest_filled_state_shares": {"O": 0.86, "Si": 0.02, "Hf": 0.01, "Ge": 0.0, "Lu": 0.11}, "lowest_empty_state_shares": {"O": 0.55, "Si": 0.01, "Hf": 0.18, "Ge": 0.2, "Lu": 0.05}, "threshold_shift_V": 0.338, "largest_force_left_eV_per_angstrom": 0.046, "dopants": {"Ge": {"effective_coordination_number": 4.41, "oxygen_bond_angstrom": 1.806, "share_of_its_oxygens_on_Si": 0.31, "share_of_its_oxygens_on_Hf": 0.69}, "Lu": {"effective_coordination_number": 5.19, "oxygen_bond_angstrom": 2.193, "share_of_its_oxygens_on_Si": 0.45, "share_of_its_oxygens_on_Hf": 0.66}}, "Si_O_Si_bridges": 38, "oxygens_on_one_Si": 20, "O_O_bonds": 0}, "structure_from_the_learned_potentials": {"cell_angstrom": [10.5, 10.5, 30.0], "elements": "O O O O Si O O Si Si Si O O Si O O O O Si Si O O O O O Si Si O Si O O O O O Si Si Si O Si Si Si Si O O O O O O Si O O O O O O O O O O Si Si Si O O Si O O Si O O O Si O O O O O Hf O O Hf O O O O Hf O O O O O O O Hf O Hf O Hf O O Hf O O Hf Hf Hf Hf O Hf Hf O O Hf O O Hf O O O O O O Hf Hf O Hf O O O O O Hf Hf Hf O O Hf O Hf O O Hf O O O O O Ge O Lu Ge O Ge Ge O Ge Lu O Lu Ge O O Lu O O O Lu Lu O O O O O O O O O O", "tags": "101101000001100010010001011001010111111110001101100101011110111010010001211112222122122111112211122211121112211212122121211121121212222212211222111111111111111111111111111111111", "positions_angstrom": [[1.935, 5.025, 10.06], [8.428, 9.501, 7.239], [1.394, 2.539, 9.303], [1.352, 9.113, 12.331], [6.46, 1.243, 5.763], [8.658, 8.406, 12.079], [7.334, 5.438, 5.48], [0.918, 10.482, 6.277], [5.293, 10.36, 8.007], [8.407, 6.592, 5.938], [3.147, 2.494, 5.846], [8.309, 5.529, 13.121], [7.372, 8.208, 11.082], [2.041, 4.934, 5.816], [6.105, 4.55, 7.729], [6.341, 0.931, 7.355], [5.301, 0.031, 9.59], [0.314, 2.493, 8.089], [7.405, 8.448, 7.935], [2.875, 7.517, 8.888], [0.814, 1.424, 6.999], [8.409, 8.034, 5.107], [5.873, 8.886, 7.546], [4.526, 5.518, 9.648], [0.693, 5.272, 6.684], [5.286, 0.0, 11.2], [5.758, 1.476, 11.778], [3.574, 0.929, 5.891], [9.287, 2.164, 8.483], [5.135, 3.04, 9.899], [3.861, 0.274, 7.366], [2.852, 6.948, 11.371], [2.281, 0.068, 5.379], [1.327, 7.855, 8.42], [2.805, 6.286, 17.301], [9.77, 5.84, 13.732], [4.101, 6.404, 16.358], [3.085, 6.189, 9.919], [9.085, 2.489, 10.11], [4.716, 2.934, 15.701], [2.896, 9.645, 12.936], [7.872, 6.982, 7.43], [10.147, 10.115, 5.328], [5.003, 0.852, 5.093], [6.309, 9.312, 11.665], [0.532, 7.944, 9.903], [0.218, 3.897, 7.348], [6.155, 2.956, 11.183], [1.786, 3.123, 11.949], [9.927, 5.966, 5.913], [1.153, 6.205, 7.911], [6.148, 6.743, 13.815], [7.592, 0.254, 5.102], [1.197, 1.884, 15.957], [3.555, 4.084, 7.856], [7.602, 2.987, 10.501], [6.807, 6.694, 11.29], [6.03, 9.539, 14.819], [1.23, 3.62, 10.549], [6.264, 4.364, 6.098], [6.752, 5.751, 12.624], [9.43, 1.125, 10.84], [0.337, 6.36, 12.604], [4.898, 4.13, 8.77], [2.805, 0.471, 13.772], [6.743, 2.852, 5.648], [3.355, 4.049, 6.231], [10.074, 3.74, 10.548], [0.94, 9.397, 7.481], [4.732, 4.597, 5.542], [8.635, 9.6, 5.63], [7.635, 8.496, 9.531], [4.592, 9.587, 23.092], [3.425, 2.563, 19.327], [4.235, 1.946, 16.978], [6.603, 0.57, 17.227], [7.462, 9.191, 17.459], [7.361, 0.84, 24.852], [2.063, 9.585, 22.886], [0.821, 2.587, 24.474], [7.361, 7.843, 24.863], [8.753, 2.137, 15.679], [7.361, 4.336, 24.858], [4.918, 4.341, 24.9], [6.908, 9.433, 20.842], [4.918, 7.835, 24.903], [4.597, 2.589, 23.087], [8.514, 7.79, 21.283], [8.018, 6.101, 19.206], [3.133, 4.362, 21.057], [8.42, 4.322, 21.121], [5.946, 7.751, 20.977], [6.066, 2.588, 24.481], [9.84, 9.586, 23.095], [7.162, 2.552, 20.778], [0.972, 0.538, 20.664], [9.414, 4.401, 19.057], [4.919, 0.84, 24.903], [7.312, 6.096, 22.903], [6.065, 9.587, 24.484], [0.418, 2.902, 19.869], [3.195, 8.138, 21.233], [7.041, 0.852, 15.084], [0.816, 6.088, 24.477], [2.078, 2.331, 20.832], [10.336, 0.515, 15.778], [6.025, 0.766, 20.474], [3.478, 7.837, 23.372], [6.061, 6.088, 24.484], [8.299, 9.41, 19.321], [5.855, 2.904, 19.106], [8.725, 7.839, 23.385], [8.04, 0.12, 13.537], [7.311, 9.589, 22.899], [9.809, 1.091, 19.604], [4.595, 6.089, 23.084], [10.173, 4.341, 24.905], [8.453, 2.568, 19.188], [2.114, 7.841, 24.85], [5.801, 4.15, 21.254], [9.841, 6.091, 23.091], [9.658, 7.663, 19.643], [6.819, 5.986, 20.854], [8.502, 0.874, 21.239], [3.481, 4.339, 23.369], [6.637, 7.599, 16.577], [0.178, 5.892, 19.735], [2.068, 2.59, 22.886], [3.966, 9.103, 16.607], [2.114, 4.334, 24.843], [5.086, 1.053, 18.586], [3.483, 0.838, 23.369], [8.729, 4.34, 23.383], [10.174, 0.839, 24.903], [9.844, 2.591, 23.091], [0.82, 9.585, 24.476], [3.229, 3.444, 15.259], [8.731, 0.839, 23.381], [2.114, 0.835, 24.84], [8.494, 9.758, 15.858], [4.785, 7.965, 15.149], [2.065, 6.094, 22.89], [10.172, 7.836, 24.907], [7.316, 2.593, 22.897], [9.559, 7.106, 14.827], [3.818, 10.009, 11.636], [1.202, 7.508, 11.536], [3.021, 7.364, 18.584], [2.172, 6.395, 20.495], [2.218, 9.665, 20.883], [5.269, 5.564, 19.265], [9.443, 3.713, 16.091], [4.582, 4.021, 19.879], [3.479, 8.387, 13.769], [0.098, 7.736, 16.206], [9.79, 10.369, 12.314], [5.674, 4.079, 16.243], [6.402, 5.593, 17.359], [3.943, 8.841, 18.294], [10.118, 0.464, 17.84], [0.886, 8.446, 20.263], [1.88, 2.273, 13.865], [3.165, 10.152, 19.142], [5.627, 9.281, 18.782], [6.11, 4.271, 12.214], [7.76, 8.5, 14.117], [2.272, 3.033, 17.276], [3.26, 0.715, 21.354], [0.124, 3.788, 17.417], [8.379, 4.696, 17.113], [2.703, 4.948, 18.185], [9.49, 7.864, 17.576], [0.113, 0.994, 13.818], [0.736, 9.215, 15.658], [5.554, 2.036, 14.648], [10.184, 4.518, 14.637], [1.385, 6.596, 16.555]]}, "structure_after_r2SCAN": {"cell_angstrom": [10.5, 10.5, 30.0], "elements": "O O O O Si O O Si Si Si O O Si O O O O Si Si O O O O O Si Si O Si O O O O O Si Si Si O Si Si Si Si O O O O O O Si O O O O O O O O O O Si Si Si O O Si O O Si O O O Si O O O O O Hf O O Hf O O O O Hf O O O O O O O Hf O Hf O Hf O O Hf O O Hf Hf Hf Hf O Hf Hf O O Hf O O Hf O O O O O O Hf Hf O Hf O O O O O Hf Hf Hf O O Hf O Hf O O Hf O O O O O Ge O Lu Ge O Ge Ge O Ge Lu O Lu Ge O O Lu O O O Lu Lu O O O O O O O O O O", "tags": "101101000001100010010001011001010111111110001101100101011110111010010001211112222122122111112211122211121112211212122121211121121212222212211222111111111111111111111111111111111", "positions_angstrom": [[1.93, 5.043, 10.014], [8.428, 9.501, 7.239], [1.394, 2.535, 9.296], [1.363, 9.062, 12.286], [6.46, 1.243, 5.763], [8.678, 8.318, 12.008], [7.334, 5.438, 5.48], [0.918, 10.482, 6.277], [5.293, 10.36, 8.007], [8.407, 6.592, 5.938], [3.147, 2.494, 5.846], [8.312, 5.466, 13.034], [7.374, 8.143, 11.04], [2.041, 4.934, 5.816], [6.105, 4.55, 7.729], [6.341, 0.931, 7.355], [5.312, 0.008, 9.582], [0.314, 2.493, 8.089], [7.405, 8.448, 7.935], [2.892, 7.518, 8.848], [0.814, 1.424, 6.999], [8.409, 8.034, 5.107], [5.873, 8.886, 7.546], [4.54, 5.512, 9.647], [0.693, 5.272, 6.684], [5.3, -0.06, 11.184], [5.782, 1.418, 11.742], [3.574, 0.929, 5.891], [9.287, 2.164, 8.483], [5.121, 3.013, 9.878], [3.861, 0.274, 7.366], [2.876, 6.936, 11.332], [2.281, 0.068, 5.379], [1.339, 7.857, 8.39], [2.858, 6.23, 17.155], [9.786, 5.761, 13.614], [4.196, 6.354, 16.273], [3.097, 6.189, 9.876], [9.082, 2.509, 10.093], [4.75, 2.872, 15.561], [2.894, 9.592, 12.887], [7.872, 6.982, 7.43], [10.147, 10.115, 5.328], [5.003, 0.852, 5.093], [6.31, 9.234, 11.641], [0.549, 7.95, 9.872], [0.218, 3.897, 7.348], [6.148, 2.906, 11.148], [1.815, 3.16, 11.892], [9.927, 5.966, 5.913], [1.153, 6.205, 7.911], [6.154, 6.679, 13.729], [7.592, 0.254, 5.102], [1.182, 1.862, 15.842], [3.555, 4.084, 7.856], [7.596, 2.986, 10.478], [6.815, 6.625, 11.209], [6.051, 9.484, 14.693], [1.228, 3.646, 10.506], [6.264, 4.364, 6.098], [6.753, 5.687, 12.544], [9.439, 1.148, 10.815], [0.35, 6.293, 12.5], [4.898, 4.13, 8.77], [2.822, 0.42, 13.725], [6.743, 2.852, 5.648], [3.355, 4.049, 6.231], [10.072, 3.76, 10.526], [0.94, 9.397, 7.481], [4.732, 4.597, 5.542], [8.635, 9.6, 5.63], [7.659, 8.502, 9.517], [4.613, 9.527, 22.915], [3.446, 2.513, 19.161], [4.266, 1.868, 16.82], [6.633, 0.49, 17.09], [7.523, 9.129, 17.309], [7.382, 0.781, 24.675], [2.084, 9.526, 22.709], [0.842, 2.528, 24.297], [7.382, 7.784, 24.686], [8.771, 2.07, 15.546], [7.382, 4.276, 24.681], [4.938, 4.282, 24.723], [6.944, 9.351, 20.664], [4.938, 7.776, 24.726], [4.617, 2.53, 22.91], [8.55, 7.737, 21.116], [8.037, 6.047, 19.032], [3.172, 4.296, 20.902], [8.441, 4.266, 20.958], [5.985, 7.671, 20.844], [6.087, 2.528, 24.304], [9.86, 9.527, 22.918], [7.181, 2.47, 20.603], [1.005, 0.472, 20.478], [9.437, 4.338, 18.896], [4.94, 0.78, 24.726], [7.333, 6.036, 22.726], [6.085, 9.527, 24.307], [0.437, 2.829, 19.714], [3.22, 8.073, 21.058], [7.067, 0.79, 14.942], [0.837, 6.028, 24.3], [2.099, 2.27, 20.662], [10.365, 0.451, 15.622], [6.059, 0.688, 20.303], [3.499, 7.778, 23.195], [6.081, 6.029, 24.307], [8.363, 9.352, 19.167], [5.876, 2.821, 18.948], [8.746, 7.78, 23.208], [8.084, 0.041, 13.428], [7.332, 9.529, 22.722], [9.828, 1.021, 19.438], [4.616, 6.03, 22.907], [10.194, 4.282, 24.728], [8.475, 2.503, 19.025], [2.135, 7.781, 24.673], [5.826, 4.071, 21.099], [9.862, 6.032, 22.914], [9.705, 7.605, 19.479], [6.847, 5.912, 20.682], [8.523, 0.807, 21.079], [3.502, 4.279, 23.192], [6.731, 7.552, 16.388], [0.198, 5.827, 19.596], [2.088, 2.53, 22.709], [4.027, 9.067, 16.487], [2.135, 4.275, 24.666], [5.116, 0.972, 18.413], [3.504, 0.778, 23.192], [8.75, 4.28, 23.206], [10.195, 0.78, 24.726], [9.864, 2.532, 22.914], [0.84, 9.526, 24.299], [3.262, 3.406, 15.148], [8.752, 0.779, 23.204], [2.135, 0.776, 24.663], [8.533, 9.713, 15.72], [4.822, 7.919, 15.016], [2.086, 6.034, 22.713], [10.193, 7.776, 24.73], [7.337, 2.534, 22.72], [9.592, 7.016, 14.718], [3.827, 9.954, 11.597], [1.218, 7.465, 11.476], [3.029, 7.317, 18.429], [2.195, 6.31, 20.309], [2.259, 9.603, 20.688], [5.288, 5.49, 19.106], [9.475, 3.639, 15.948], [4.613, 3.946, 19.718], [3.46, 8.317, 13.703], [0.163, 7.663, 16.042], [9.821, 10.302, 12.194], [5.698, 4.009, 16.131], [6.43, 5.56, 17.193], [4.009, 8.755, 18.161], [10.151, 0.392, 17.686], [0.918, 8.388, 20.091], [1.888, 2.239, 13.76], [3.218, 10.072, 18.992], [5.694, 9.162, 18.652], [6.087, 4.217, 12.184], [7.796, 8.418, 14.032], [2.307, 2.985, 17.134], [3.284, 0.663, 21.178], [0.154, 3.749, 17.277], [8.401, 4.624, 16.957], [2.701, 4.911, 18.057], [9.573, 7.803, 17.421], [0.148, 0.944, 13.685], [0.764, 9.148, 15.471], [5.596, 1.998, 14.503], [10.211, 4.432, 14.497], [1.474, 6.54, 16.348]]}, "run_times": ["melt and quench of 2 cells with the learned potential PET-MAD, 64 runs (177 atoms): 4,263 to 6,006 s each on 4 vCPUs (AMD EPYC).", "r²SCAN relaxation, 127 runs (177 atoms): 154 to 1,325 s each on 16 vCPUs (AMD EPYC, Intel Xeon).", "HSE06 single point, 4 runs (177 atoms): 616 to 988 s each on 16 vCPUs (AMD EPYC, Intel Xeon).", "r²SCAN relaxation (177 atoms): 655 s on 16 vCPUs (Intel Xeon)."]}